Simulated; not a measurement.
{"formula": "Mn3Ni12Ge", "space_group": "P4/mmm", "property": "relaxed structure and formation energy", "method": {"name": "r²SCAN", "program": "dft", "known_error": "On magnetic metals in our tests, it missed measured formation enthalpies by 0.08 eV per atom and volumes by 2% on average. Its competing phases and elements may have used any of our builds. Put on one zero, their energies agreed within 0.13 meV per atom in nine of ten, but about one magnetic run in fifty ended in another state."}, "notes": ["A learned potential took the relaxation's first steps, and DFT finished it. No distortion of lower symmetry was looked for, except any that an order of spins or orbitals brings, so the crystal may be unstable against one.", "The hull is built from a list of measured and predicted phases of these elements, in the same method. Most of those were relaxed by a learned potential and then loosely by DFT, which in a few left the potential's cell as it was.", "In our tests the cohesive energies of 22 transition metals missed by 0.4 eV per atom on average, and a compound carries its elements' errors in proportion.", "The states at the Fermi level are averaged over about 0.1 eV.", "A label such as Mn1 counts that element's sites, in the structure's order.", "The formation energy is relative to antiferromagnetic δ-Mn (lower in r²SCAN than its usual form), ferromagnetic fcc Ni and diamond Ge.", "Our list of phases has no other structure of this formula, so none was compared.", "r²SCAN can give a metal moments that are too large, or that the real one lacks, and can choose the wrong order."], "structure": {"cell": {"a": 3.554, "c": 14.133}, "sites": [["Mn", "1a", 0, 0, 0], ["Mn", "2g", 0, 0, 0.2499], ["Ni", "1c", 0.5, 0.5, 0], ["Ni", "1d", 0.5, 0.5, 0.5], ["Ni", "2h", 0.5, 0.5, 0.2517], ["Ni", "4i", 0, 0.5, 0.1254], ["Ni", "4i", 0, 0.5, 0.3764], ["Ge", "1b", 0, 0, 0.5]], "relaxed_in": "r²SCAN", "before_relaxation": {"source": "a calculated one from the Alexandria database", "space_group": "P4/mmm", "cell": {"a": 3.573, "c": 14.248}, "sites": [["Mn", "1a", 0, 0, 0], ["Mn", "2g", 0, 0, 0.2497], ["Ni", "1c", 0.5, 0.5, 0], ["Ni", "1d", 0.5, 0.5, 0.5], ["Ni", "2h", 0.5, 0.5, 0.2509], ["Ni", "4i", 0, 0.5, 0.1251], ["Ni", "4i", 0, 0.5, 0.3752], ["Ge", "1b", 0, 0, 0.5]]}}, "values": {"formation_energy_eV_per_atom": -0.209, "energy_above_hull_meV_per_atom": 4, "cohesive_energy_eV_per_atom": 4.55, "band_gap_eV": 0.0, "states_at_fermi_level_per_eV_per_atom": 0.53, "unenhanced_sommerfeld_coefficient_mJ_per_K2_per_mol_of_atoms": 1.24, "density_g_per_cm3": 8.76, "volume_Å3_per_atom": 11.16, "magnetic_order": "ferromagnetic", "kind_of_order_is_decided_in_this_method": true, "net_moment_μB_per_formula_unit": 17.47, "dimensions_of_bonding": 3, "is_polar": false, "nearest_neighbours_Å": {"Ni–Ge": 2.49, "Ni–Ni": 2.49, "Mn–Ni": 2.5}, "neighbours": {"Mn1 and Mn2": "12 Ni at 2.50 to 2.52 Å [cuboctahedron]", "Ni1, Ni3 and Ni4": "8 Ni at 2.50 to 2.52 Å and 4 Mn at 2.50 to 2.51 Å [cuboctahedron]", "Ni2": "8 Ni at 2.49 Å and 4 Ge at 2.51 Å [cuboctahedron]", "Ni5": "8 Ni (2 at 2.49, 2 at 2.50 and 4 at 2.51 Å), 2 Ge at 2.49 Å and 2 Mn at 2.52 Å [cuboctahedron]", "Ge": "12 Ni (8 at 2.49 and 4 at 2.51 Å) [cuboctahedron]"}, "shortest_distances_of_other_pairs_Å": {"Mn–Mn": 3.53, "Mn–Ge": 3.54, "Ge–Ge": 3.55}, "lowest_mixture_of_other_formulas": [{"formula": "MnNi3", "space_group": "Pm-3m", "share_of_atoms": 0.75, "formation_energy_eV_per_atom": -0.203, "structure_is_from": "the Materials Project"}, {"formula": "Ni3Ge", "space_group": "Pm-3m", "share_of_atoms": 0.25, "formation_energy_eV_per_atom": -0.244, "structure_is_from": "the Materials Project"}], "energy_above_that_mixture_meV_per_atom": 4}, "notes_on_the_results": {"notes": ["The relaxed crystal is itself among the listed phases, one from Alexandria."]}, "run_times": {"relaxation_and_ground_state": ["The learned potential PET-OMat, first guess at the structure, which DFT may not use (16 atoms): 10 s on 4 vCPUs (AMD EPYC).", "r²SCAN single point, 4 runs (16 atoms, spin-polarised): from 27 s (50 k-points) to 44 s (256 k-points, light settings) on 4 vCPUs (Intel Xeon), summing to 2.5 min.", "r²SCAN single point, 15 runs (spin-polarised): from 26 s (32 atoms, 128 k-points, light settings) to 85 s (16 atoms, 1,176 k-points) on 16 vCPUs, summing to 12 min.", "r²SCAN relaxation, 2 runs (spin-polarised): 20 s (16 atoms, 256 k-points, 5 steps) and 3.0 min (32 atoms, 676 k-points, 6 steps) on 16 vCPUs (AMD EPYC).", "r²SCAN single point with band energies (16 atoms, 1,352 k-points, bands at 141 k-points, spin-polarised): 60 s on 16 vCPUs (AMD EPYC).", "Together these used 4.5 vCPU-hours."]}}